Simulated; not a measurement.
{"formula": "InSb", "space_group": "F-43m", "property": "a dopant's or impurity's charge states, levels and formation energy", "of": {"defect": "Y on In's site"}, "series": ["Guests on In's site in InSb (F-43m)", "Y on In's site in different crystals"], "results": {"r²SCAN+rVV10": {"method": {"name": "r²SCAN+rVV10 supercell at one k-point, searched from several starting structures in PBEsol, corrected for its size, and set against HSE06's band edges, with the energies of the states that are stable or nearly so from a larger supercell of 128 atoms at four k-points", "program": "VASP 6.6.1 for the supercells and the alignment of the band edges, and our DFT code for the host's permittivities, gap in HSE06 and competing phases, with our own scripts for the search, the relaxations and the size correction", "known_error": "As it's run here, against 16 measured levels of s and p elements on a site (12 in Si or Ge), this method was 0.09 eV off on average, or 7% of the gap (34% at worst), where guessing mid-gap is 31% off. That passed our mark. It gave no value for 2 more. For impurities of all sorts it missed our pass mark in Ge, since it lacked over a fifth of the levels and it often mistook the change from one guest to another: 29 levels were 24% of the gap off on average, and mostly too high. The tests of the method as it's run here weren't blind: the calculation, and our rules for which values count, were refined after results on those cases had been seen, though nothing was fitted to them. Formation energies were checked only for 8 interstitial 3d metals in Si, and were 0.43 eV (16%) from measured ones on average, and mostly too low.", "formation_energies": "They are VASP's, all lowered by 0.03 eV, which is our DFT code's difference from it on single points at a charge of 0, each with its own elements. That is because VASP's PAW files here are lighter."}, "values": {"host_band_gap_in_HSE06_eV": 0.36, "stable_charges": [0], "transition_levels": [], "formation_energy_with_fermi_level_at_valence_band_top_eV": {"0": 1.74}, "formation_energy_with_fermi_level_in_mid_gap_eV": 1.74, "growth_for_these_energies": {"favours_the_defect": "most", "chemical_potentials_from_elements_at_0_K_eV": {"Y": -2.82, "In": -0.41}, "in_equilibrium_with": ["solid YSb from the Materials Project"]}}, "bader_charges": {"method": "Bader's partition of r²SCAN+rVV10's density in our DFT code, on VASP's structures and spins, in units of e. They are usually much smaller than formal charges.", "by_the_cell's_charge": {"0": {"guest": 1.73, "atom_that_it_replaces": 0.53, "nearest_neighbours": [{"element": "Sb", "count": 4, "mean_charge": -0.85, "in_the_perfect_crystal": -0.53}]}}}, "second_code": {"method": "Our DFT code repeated the stable states in r²SCAN+rVV10 as single points on VASP's structures and spins, with its own PAW files and its own energies of the elements. It then searched each for a lower electronic state, with the spin free and the atoms held. The structures, the band edges, any change in a larger supercell and any hydrogen-like estimate are taken from the first calculation, so those aren't checked.", "formation_energy_from_the_elements_in_mid_gap": {"VASP_eV": -0.64, "dft_eV": -0.67, "difference_as_percent": -5.3}, "search_by_charge": {"0": "It found no state more than 0.05 eV lower."}}}, "HSE06": {"method": {"name": "HSE06 supercell at one k-point, with the atoms relaxed from where r²SCAN+rVV10 left them after a search in PBEsol, and corrected for its size, with r²SCAN+rVV10's changes of energy in a larger supercell of 128 atoms at four k-points", "program": "Our DFT code, after the semilocal runs in VASP 6.6.1, with our own scripts for the search, the relaxations and the size correction", "known_error": "As it's run here, against 18 measured levels of s and p elements on a site (13 in Si or Ge), this method was 0.08 eV off on average, or 9% of the gap (36% at worst), and mostly too high, where guessing mid-gap is 32% off. That passed our mark. For impurities of all sorts it missed our pass mark in Ge, since it lacked over a fifth of the levels and it often mistook the change from one guest to another: 30 levels were 24% of the gap off on average, and mostly too high. The tests of the method as it's run here weren't blind: the calculation, and our rules for which values count, were refined after results on those cases had been seen, though nothing was fitted to them."}, "values": {"host_band_gap_eV": 0.36, "stable_charges": [0], "transition_levels": []}}, "DD-RSH-CAM": {"method": {"name": "DD-RSH-CAM supercell at one k-point, with the atoms relaxed from where r²SCAN+rVV10 left them after a search in PBEsol, and corrected for its size, with r²SCAN+rVV10's changes of energy in a larger supercell of 128 atoms at four k-points", "program": "Our DFT code, after the semilocal runs in VASP 6.6.1, with our own scripts for the search, the relaxations and the size correction", "known_error": "As it's run here, against 16 measured levels of s and p elements on a site (13 in Si or Ge), this method was 0.10 eV off on average, or 10% of the gap (42% at worst), and mostly too high, where guessing mid-gap is 31% off. That passed our mark. It gave no value for 2 more. For impurities of all sorts it missed our pass mark in Ge, since it lacked over a fifth of the levels and it often mistook the change from one guest to another: 30 levels were 23% of the gap off on average, and mostly too high. The tests of the method as it's run here weren't blind: the calculation, and our rules for which values count, were refined after results on those cases had been seen, though nothing was fitted to them."}, "values": {"host_band_gap_eV": 0.44, "stable_charges": [0], "transition_levels": []}}}, "agreement": "The functionals r²SCAN+rVV10, HSE06 and DD-RSH-CAM agree that this defect stays neutral, with no donor or acceptor level. These results aren't independent: the hybrids start from r²SCAN+rVV10's structures and spins, or from each other's, and try no other charge, and r²SCAN+rVV10 takes HSE06's band edges.", "formation_energy_from_the_elements_in_mid_gap": {"about": "The guest comes from its element at 0 K, and any atom that it replaces returns to its own, so no compound limits their chemical potentials. The Fermi level is in the middle of HSE06's gap, and each method has its own lowest charge there. The elements have r²SCAN's structures and magnetic orders in each method, but for weak moments and moves worth under 0.05 eV, and any change that r²SCAN found in a larger supercell is added in each. Unless it's noted otherwise, the r²SCAN and rev-vdW-DF2 values are VASP's, shifted by our DFT code's difference from it on single points in r²SCAN. The HSE06 value comes from the same code and supercells as its levels, with no dispersion forces. The rev-vdW-DF2 value comes from single points in VASP on r²SCAN's structures and spins, at each charge within 0.5 eV of the lowest in r²SCAN. HSE06's and rev-vdW-DF2's formation energies haven't been checked against measurements. HSE06's value rests on elemental Y, and a hybrid is poorly suited to a metal with partly filled d bands.", "r²SCAN+rVV10": {"program": "VASP, shifted towards our DFT code", "charge": 0, "energy_eV": -0.67}, "HSE06": {"program": "our DFT code", "charge": 0, "energy_eV": -0.66, "by_charge_with_fermi_level_at_valence_band_top_eV": {"0": -0.66}}, "rev-vdW-DF2": {"program": "VASP, shifted towards our DFT code", "charge": 0, "energy_eV": -0.5}, "agreement": {"on_the_sign": "they agree", "spread_eV": 0.17, "spread_as_percent_of_the_mean_size": 28}}, "explaining_quantities": {"about": "These are for the first supercell, and the charges that came out stable, except those whose energy is only an estimate. Each functional relaxes from the last one's structure, and stops once it's predicted to gain under 8 meV more (16 in r²SCAN, after its first step), so distances may be a few hundredths of an Å off its own minimum, or still the last one's. One k-point can split bonds that should be equal, by as much as 6% for a soft centre in a narrow gap, and so a splitting of that size doesn't show a real distortion. A guest's move off its site may be false too. Orbitals are Kohn–Sham ones at the supercell's one k-point, which misses the band edges, and count from that functional's own valence-band top with no correction for the cell's charge, so they aren't transition levels. The nearest atoms needn't all be bonded.", "host_band_edges_on_r²SCAN+rVV10's_structure_with_the_mean_potentials_aligned": {"r²SCAN+rVV10": {"valence_band_top_eV": 0.0, "conduction_band_bottom_eV": 0.11}, "HSE06": {"valence_band_top_eV": -0.2, "conduction_band_bottom_eV": 0.16}}, "host_static_permittivity_in_HSE06_principal_values": [16.0, 16.0, 16.0], "r²SCAN+rVV10": {"moments_and_shares": "within VASP's atomic spheres", "nearest_atoms_of_the_replaced_atom_Å": {"Sb": [2.82, 2.82, 2.82, 2.82]}, "by_charge": {"0": {"nearest_atoms_Å": {"Sb": [2.95, 2.95, 2.97, 2.98]}, "guest_off_its_site_Å": 0.2, "largest_move_of_a_host_atom_Å": 0.23, "the_cell's_moment_μB": 0, "highest_filled_orbital": {"eV": -0.16, "percent_on_the_guest": 4}, "lowest_empty_orbital": {"eV": 1.22, "percent_on_the_guest": 3}}}}, "HSE06": {"moments_and_shares": "Hirshfeld's and Voronoi's, in our DFT code", "nearest_atoms_of_the_replaced_atom_Å": {"Sb": [2.82, 2.82, 2.82, 2.82]}, "by_charge": {"0": {"no_atom_moved_in_this_functional": true, "nearest_atoms_Å": {"Sb": [2.95, 2.95, 2.97, 2.98]}, "guest_off_its_site_Å": 0.2, "largest_move_of_a_host_atom_Å": 0.23, "the_cell's_moment_μB": 0, "highest_filled_orbital": {"eV": -0.22, "percent_on_the_guest": 3}, "lowest_empty_orbital": {"eV": 1.57, "percent_on_the_guest": 3}}}}, "DD-RSH-CAM": {"moments_and_shares": "Hirshfeld's and Voronoi's, in our DFT code", "nearest_atoms_of_the_replaced_atom_Å": {"Sb": [2.82, 2.82, 2.82, 2.82]}, "by_charge": {"0": {"nearest_atoms_Å": {"Sb": [2.92, 2.92, 2.94, 2.94]}, "guest_off_its_site_Å": 0.19, "largest_move_of_a_host_atom_Å": 0.2, "the_cell's_moment_μB": 0, "highest_filled_orbital": {"eV": -0.21, "percent_on_the_guest": 3}, "lowest_empty_orbital": {"eV": 1.58, "percent_on_the_guest": 3}}}}}, "structure": {"host": {"relaxed_in": "r²SCAN+rVV10", "relaxed_by": "our DFT code", "cell": {"a": 6.521}, "sites": [["In", "4a", 0, 0, 0], ["Sb", "4c", 0.25, 0.25, 0.25]], "starting_structure": "a measured one from the Crystallography Open Database"}, "defect_in_r²SCAN+rVV10": {"supercell_vectors_Å": [[9.781, 0.0, -9.781], [0.0, 9.781, -9.781], [9.781, 9.781, 0.0]], "the_16_nearest_atoms_from_the_guest_by_charge_Å": {"0": [["Sb", -1.73, -1.56, 1.8], ["Sb", 1.81, -1.56, -1.73], ["Sb", -1.63, 1.88, -1.62], ["Sb", 1.66, 1.84, 1.65], ["In", -3.27, -3.11, 0.03], ["In", 0.04, -3.11, -3.28], ["In", 0.03, -3.1, 3.34], ["In", 3.34, -3.11, 0.04], ["In", -3.24, 0.23, -3.24], ["In", 3.29, 0.23, 3.29], ["In", 3.33, 0.22, -3.27], ["In", -3.27, 0.22, 3.33], ["In", 0.04, 3.46, -3.24], ["In", -3.24, 3.46, 0.04], ["In", 0.03, 3.45, 3.28], ["In", 3.29, 3.45, 0.03]]}}}, "notes": {"on all the methods": ["Charges from +2 to −2 were calculated, in a supercell of 54 atoms whose images lie 13.8 Å apart. There, at one mean-value k-point, away from Γ, VASP relaxed 18 defect structures with PBEsol, and then, with r²SCAN+rVV10, the best at each charge that the defect held. A relaxation stops, often at its first step in the second functional, once it is predicted to gain under 4 meV more in the first or 8 meV in the second (16 after its first step), and that gain is counted. One that runs out of steps may have up to 50 meV left. The size correction (after Kumagai and Oba) uses a static permittivity of 16.0, from our DFT code's perturbation theory with HSE06. That permittivity may not be converged. Of the structures in PBEsol, 4 began from random distortions, at a charge of 0. Where PBEsol left other forms near the best there, the lowest few were relaxed in r²SCAN+rVV10 too. That stage found no clearly lower state that is counted.", "An electron that might trap itself beside it wasn't sought.", "Only the nearest neighbours are listed, so longer bonds may be left out.", "Every value leaves out spin–orbit coupling.", "The host was relaxed with its symmetry kept. On a coarser k-mesh that both codes took, VASP's gap with the supercell's PAW files differs from our DFT code's in HSE06 by +0.021 eV (+5.8%), and in DD-RSH-CAM by +0.098 eV (+22.5%). The conduction-band bottom is set by our DFT code's gap, so depths below it from VASP's cells would change by as much against VASP's own.", "DD-RSH-CAM's share of exact exchange comes from the electronic permittivity in HSE06, since r²SCAN nearly closes the gap, and wasn't made self-consistent. Fitted to the screening in the random-phase approximation on r²SCAN's bands, its inverse range is 1.12 Å⁻¹.", "Spin–orbit coupling closes the host's gap in r²SCAN, or nearly does, and may invert its bands, so that gap's change may understate how far the edges move.", "The search can still miss a lower structure. In 91 settled defects of a random sample, twelve further random starting structures at each charge that they held lowered the least energy at some Fermi level by over 0.1 eV in 11, in r²SCAN's first supercell. The median of those falls was 0.4 eV (17% of the gap), and the largest 1.9 eV. Counting unstable charges too, 27 of 424 states fell by over 0.1 eV. This record's values include no such further random structures.", "To scale any error here, 0.1 eV is 28% of this crystal's gap in HSE06. The tests and other runs of ours that the methods' notes cite mostly used earlier builds of the programs."], "on r²SCAN+rVV10": ["Aligned by the mean electrostatic potential, HSE06's valence-band top lies 0.20 eV below r²SCAN+rVV10's, and its conduction-band bottom 0.05 eV above r²SCAN+rVV10's, whose gap is 0.11 eV with the supercell's settings. Spin–orbit coupling is left out, and may narrow that gap by up to a few tenths of an eV. Unless it is said below, a deep level stays put while those edges move, so its depth changes by that edge's shift.", "With r²SCAN+rVV10, VASP also relaxed the states that are stable or nearly so in a larger supercell, of 128 atoms whose images lie 18.4 Å apart, and corrected them likewise. That changed their energies by +0.01 eV at 0. In that cell they and the perfect crystal were last relaxed with four k-points in place of one, which by itself changed their energies by up to 0.01 eV. The results include those changes, while the structures are the first cell's. Any other charge takes the change of the nearest one that was repeated. Counting from the valence-band top, the first cell alone gave no level in the gap.", "The defect is neutral at every Fermi level, with no level in the gap.", "At a charge of 0, it has 4 Sb at 2.95 to 2.98 Å, where In had 4 Sb at 2.82 Å.", "The chemical potentials rest on energies at 0 K in r²SCAN+rVV10, by our DFT code, of the elements, the host and any competing phases, each relaxed within its symmetry and searched for lower magnetic states in small cells. Those phases were picked from lists of known and predicted crystals by earlier calculations and learned potentials' estimates, so one may have been missed. Unmeasured cells that seem to be only the host with a little of the guest weren't counted.", "The formation energy depends only on the difference between the two chemical potentials, and other pairs may give the same."], "on HSE06": ["Our DFT code then relaxed the perfect cell and one of the defect's structures in HSE06, on the same lattice but without dispersion forces. The perfect cell's atoms hardly moved. The valence-band top is the perfect cell's highest level, moved by HSE06's step from its k-point to the true top, and the gap of 0.4 eV is HSE06's by our DFT code. Spin–orbit coupling is left out, and may narrow that gap by up to a few tenths of an eV.", "At each structure's end our DFT code searched for a lower electronic state, with the net spin free. The atoms were held in that search, so it can miss a state that is lower only once they have moved. For the states that count it found none more than 0.03 eV lower.", "With r²SCAN+rVV10, VASP also relaxed the states that are stable or nearly so in a larger supercell, of 128 atoms whose images lie 18.4 Å apart, and corrected them likewise. That changed their energies by +0.01 eV at 0. In that cell they and the perfect crystal were last relaxed with four k-points in place of one, which by itself changed their energies by up to 0.01 eV. HSE06 wasn't run in that cell, and its energies at those charges are given the same changes. Any other charge takes the change of the nearest one that was repeated.", "The defect is neutral at every Fermi level, with no level found in the gap. No positive state was found to be stable in the gap. No negative state was found to be stable in the gap.", "Counting from the valence-band top, the study from r²SCAN+rVV10's energies, in the same gap, has no level in the gap.", "At a charge of 0, it has 4 Sb at 2.95 to 2.98 Å, where In had 4 Sb at 2.82 Å.", "The defect's own relaxation in HSE06 gained 0.00 eV at 0."], "on DD-RSH-CAM": ["Our DFT code then relaxed the perfect cell and one of the defect's structures in DD-RSH-CAM, on the same lattice but without dispersion forces. The perfect cell's atoms hardly moved. The valence-band top is the perfect cell's highest level, moved by DD-RSH-CAM's step from its k-point to the true top, and the gap of 0.4 eV is DD-RSH-CAM's by our DFT code. Spin–orbit coupling is left out, and may narrow that gap by up to a few tenths of an eV. DD-RSH-CAM's share of exact exchange falls from 100% at short range to 7% at long range, which is the inverse of the crystal's electronic permittivity, and is half way between at 0.4 Å.", "At each structure's end our DFT code searched for a lower electronic state, with the net spin free. The atoms were held in that search, so it can miss a state that is lower only once they have moved. For the states that count it found none more than 0.03 eV lower.", "With r²SCAN+rVV10, VASP also relaxed the states that are stable or nearly so in a larger supercell, of 128 atoms whose images lie 18.4 Å apart, and corrected them likewise. That changed their energies by +0.01 eV at 0. In that cell they and the perfect crystal were last relaxed with four k-points in place of one, which by itself changed their energies by up to 0.01 eV. DD-RSH-CAM wasn't run in that cell, and its energies at those charges are given the same changes. Any other charge takes the change of the nearest one that was repeated.", "The defect is neutral at every Fermi level, with no level found in the gap. No positive state was found to be stable in the gap. No negative state was found to be stable in the gap.", "Counting from the valence-band top, the study from r²SCAN+rVV10's energies, in HSE06's gap of 0.4 eV, has no level in the gap.", "At a charge of 0, it has 4 Sb at 2.92 to 2.94 Å, where In had 4 Sb at 2.82 Å.", "The defect's own relaxation in DD-RSH-CAM gained 0.01 eV at 0."]}, "run_times": ["HSE06 single point, with a search for lower states, in our DFT code (54 atoms): 195 s on 8 vCPUs (AMD EPYC).", "HSE06 relaxation, with a search for lower states, in our DFT code, 2 runs (54 atoms): 96 to 1,158 s each on 8 vCPUs (AMD EPYC, Intel Xeon).", "HSE06 band edges of the host in our DFT code (2 atoms): 6 s on 16 vCPUs (AMD EPYC).", "DD-RSH-CAM single point, with a search for lower states, in our DFT code (54 atoms): 255 s on 8 vCPUs (AMD EPYC).", "DD-RSH-CAM relaxation, with a search for lower states, in our DFT code, 2 runs (54 atoms): 141 to 732 s each on 8 vCPUs (AMD EPYC, Intel Xeon).", "DD-RSH-CAM band edges of the host in our DFT code (2 atoms): 6 s on 16 vCPUs (AMD EPYC).", "HSE06 single point of a reference in our DFT code, 2 runs (1 to 2 atoms): 15 to 20 s each on 8 vCPUs (AMD EPYC).", "r²SCAN+rVV10 single point, with a search for lower states, in our DFT code, 2 runs (54 atoms): 46 to 54 s each on 8 vCPUs (AMD EPYC).", "r²SCAN+rVV10 single point of a reference in our DFT code, 2 runs (1 to 2 atoms): 3 to 9 s each on 8 vCPUs (AMD EPYC)."]}